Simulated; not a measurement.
{"formula": "CaLaAgZn", "space_group": "F-43m", "property": "relaxed structure and formation energy", "method": {"name": "r²SCAN", "program": "dft", "known_error": "On alloys and other crystals with few anions or none in our tests, it missed measured formation enthalpies by 0.05 eV per atom and volumes by 1.5% on average. Its competing phases and elements may have used any of our builds. Put on one zero, their energies agreed within 0.13 meV per atom in nine of ten, but about one magnetic run in fifty ended in another state."}, "notes": ["A learned potential took the relaxation's first steps, and DFT finished it. No distortion of lower symmetry was looked for, except any that an order of spins or orbitals brings, so the crystal may be unstable against one.", "The hull is built from a list of measured and predicted phases of these elements, in the same method. Most of those were relaxed by a learned potential and then loosely by DFT, which in a few left the potential's cell as it was.", "In our tests the cohesive energies of 22 transition metals missed by 0.4 eV per atom on average, and a compound carries its elements' errors in proportion.", "The states at the Fermi level are averaged over about 0.1 eV.", "Our list of phases has no other structure of this formula, so none was compared."], "structure": {"cell": {"a": 7.458}, "sites": [["Ca", "4a", 0, 0, 0], ["La", "4b", 0.5, 0.5, 0.5], ["Ag", "4c", 0.25, 0.25, 0.25], ["Zn", "4d", 0.75, 0.75, 0.75]], "relaxed_in": "r²SCAN", "before_relaxation": {"source": "a calculated one from the Alexandria database", "space_group": "F-43m", "cell": {"a": 7.495}, "sites": [["Ca", "4a", 0, 0, 0], ["La", "4b", 0.5, 0.5, 0.5], ["Ag", "4c", 0.25, 0.25, 0.25], ["Zn", "4d", 0.75, 0.75, 0.75]]}}, "values": {"formation_energy_eV_per_atom": -0.306, "energy_above_hull_meV_per_atom": 11, "cohesive_energy_eV_per_atom": 2.89, "band_gap_eV": 0.0, "states_at_fermi_level_per_eV_per_atom": 0.64, "unenhanced_sommerfeld_coefficient_mJ_per_K2_per_mol_of_atoms": 1.52, "density_g_per_cm3": 5.64, "volume_Å3_per_atom": 25.92, "magnetic_order": "none", "dimensions_of_bonding": 3, "is_polar": false, "nearest_neighbours_Å": {"Ca–Ag": 3.23, "Ca–Zn": 3.23, "La–Ag": 3.23}, "neighbours": {"Ca": "4 Ag at 3.23 Å, 4 Zn at 3.23 Å and 6 La at 3.73 Å", "La": "4 Ag at 3.23 Å, 4 Zn at 3.23 Å and 6 Ca at 3.73 Å", "Ag": "4 Ca at 3.23 Å and 4 La at 3.23 Å", "Zn": "4 Ca at 3.23 Å and 4 La at 3.23 Å"}, "shortest_distances_of_other_pairs_Å": {"Ag–Zn": 3.73}, "lowest_mixture_of_other_formulas": [{"formula": "CaAg", "space_group": "Cmcm", "share_of_atoms": 0.5, "formation_energy_eV_per_atom": -0.306, "structure_is_from": "the Materials Project"}, {"formula": "LaZn", "space_group": "Pm-3m", "share_of_atoms": 0.5, "formation_energy_eV_per_atom": -0.329, "structure_is_from": "the Materials Project"}], "energy_above_that_mixture_meV_per_atom": 11}, "notes_on_the_results": {"notes": ["The formation energy is relative to fcc Ca, double hcp La, fcc Ag and hcp Zn.", "No lower state came from starting with parallel or opposed spins."]}, "run_times": {"relaxation_and_ground_state": ["The learned potential PET-MAD, first guess at the structure, which DFT may not use (4 atoms): 14 s on 4 vCPUs (AMD EPYC).", "r²SCAN single point, 9 runs: from 6 s (4 atoms, 7×7×7 k-mesh, light settings) to 28 s (8 atoms, 256 k-points, spin-polarised, light settings) on 4 vCPUs (AMD EPYC), summing to 1.7 min.", "r²SCAN relaxation, 2 runs (4 atoms, 4 steps): 8 s (7×7×7 k-mesh) and 14 s (13×13×13 k-mesh) on 4 vCPUs (AMD EPYC).", "r²SCAN single point with band energies (4 atoms, 432 k-points, bands at 83 k-points): 9 s on 4 vCPUs (AMD EPYC).", "Together these used 9.9 vCPU-minutes."]}}